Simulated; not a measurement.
{"formula": "La2TaMoN5", "space_group": "P2_1", "property": "electric field gradients and quadrupole couplings", "method": {"name": "r²SCAN", "program": "dft", "known_error": "In our tests on 74 crystals, 83 quadrupole couplings of various elements lay typically 10% from the measured ones, and within 25% four times in five, though small ones can be far off."}, "notes": ["The gradients are for atoms at rest. Vzz is the tensor's principal value of largest size. A coupling is the size of eQVzz/h, for the isotope's tabulated quadrupole moment Q (Stone, IAEA, INDC(NDS)-0833, 2021). A site's number counts its element's sites in the structure's order.", "Spin–orbit coupling is left out, which can move the gradients at and beside Ta. In our tests it moved some heavy elements' by next to nothing, and Bi's in Bi₂Se₃ by over half."], "caution": "Some of these results are doubtful; see the notes after them.", "structure": {"cell": {"a": 3.497, "b": 10.803, "c": 6.97, "beta": 102.82}, "sites": [["La", "2a", 0.049, 0, 0.2198], ["La", "2a", 0.067, 0.3688, 0.2814], ["Ta", "2a", 0.3473, 0.6635, 0.4236], ["Mo", "2a", 0.3984, 0.2134, 0.9262], ["N", "2a", 0.1015, 0.6289, 0.1024], ["N", "2a", 0.3843, 0.0042, 0.5588], ["N", "2a", 0.2069, 0.2672, 0.6203], ["N", "2a", 0.4439, 0.6783, 0.7236], ["N", "2a", 0.5068, 0.8779, 1.0073]], "relaxed_in": "r²SCAN", "starting_structure": "a calculated one from the Alexandria database"}, "values": {"sites": {"La1": {"Vzz_1e21_V_per_m2": -20.4, "asymmetry": 0.72, "isotope": "139La", "quadrupole_coupling_size_MHz": 102, "highest_NQR_line_MHz": 20.6}, "La2": {"Vzz_1e21_V_per_m2": -11.2, "asymmetry": 0.47, "isotope": "139La", "quadrupole_coupling_size_MHz": 55.6, "highest_NQR_line_MHz": 11.6}, "Ta": {"Vzz_1e21_V_per_m2": 30.3, "asymmetry": 0.31, "isotope": "181Ta", "quadrupole_coupling_size_MHz": 2320, "highest_NQR_line_MHz": 492}, "Mo": {"Vzz_1e21_V_per_m2": -8.57, "asymmetry": 0.65, "isotope": "95Mo", "quadrupole_coupling_size_MHz": 4.56, "highest_NQR_line_MHz": 1.28}, "N1": {"Vzz_1e21_V_per_m2": -1.3, "asymmetry": 0.11, "Vzz_axis": "towards a neighbouring Mo", "isotope": "14N", "quadrupole_coupling_size_MHz": 0.64, "highest_NQR_line_MHz": 0.498}, "N2": {"Vzz_1e21_V_per_m2": 2.67, "asymmetry": 0.46, "Vzz_axis": "at 76° to its shortest bond (to Ta)", "isotope": "14N", "quadrupole_coupling_size_MHz": 1.32, "highest_NQR_line_MHz": 1.14}, "N3": {"Vzz_1e21_V_per_m2": 1.19, "asymmetry": 0.62, "Vzz_axis": "along c", "isotope": "14N", "quadrupole_coupling_size_MHz": 0.589, "highest_NQR_line_MHz": 0.532}, "N4": {"Vzz_1e21_V_per_m2": 1.15, "asymmetry": 0.78, "Vzz_axis": "at 49° to its shortest bond (to Ta)", "isotope": "14N", "quadrupole_coupling_size_MHz": 0.57, "highest_NQR_line_MHz": 0.539}, "N5": {"Vzz_1e21_V_per_m2": 1.91, "asymmetry": 0.27, "Vzz_axis": "at 73° to its shortest bond (to Mo)", "isotope": "14N", "quadrupole_coupling_size_MHz": 0.945, "highest_NQR_line_MHz": 0.773}}}, "ground_state": {"method": "r²SCAN", "program": "dft", "energy_above_hull_meV_per_atom": 100, "magnetic_order": "none"}, "notes_on_the_results": {"notes": ["By Löwdin's projections, N1's p orbital along the axis of Vzz holds 1.38 electrons, and the two across it 1.37 each on average; N2's p orbital along the axis of Vzz holds 1.34 electrons, and the two across it 1.39 each on average; N5's p orbital along the axis of Vzz holds 1.34 electrons, and the two across it 1.36 each on average. These counts move charge from anions to cations, so they compare only between sites with like neighbours, and to about 0.03 electron. In our tests an imbalance of under 0.2 electron followed the gradient poorly.", "At La1, La2, Ta and Mo, a coarser mesh of k-points may change the gradient by up to a quarter, or by 0.04 × 10²¹ V/m² where it is small.", "The remaining notes are on the crystal's structure and ground state.", "The crystal's relaxation moved far from the starting structure.", "The ground state's bands, in r²SCAN, touch or overlap only slightly, and that functional can close a real gap."]}, "run_times": {"this_property": ["r²SCAN single point with electric field gradients, 2 runs (18 atoms): 37 s (392 k-points) and 80 s (810 k-points) on 16 vCPUs (Intel Xeon).", "r²SCAN single point (18 atoms, 392 k-points): 61 s on 16 vCPUs (Intel Xeon).", "Together these used 47 vCPU-minutes."]}}